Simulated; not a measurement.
{"formula": "ScP", "space_group": "Fm-3m", "property": "surface energy and work function", "of": {"face": "(1 1 1)", "termination": "half a plane of P, with Sc at 1.54 Å beneath it as cut"}, "method": {"name": "r²SCAN on a slab", "program": "dft", "known_error": "In our r²SCAN tests, work functions were 0.2 eV too low on average and up to 0.7 (37 faces of 16 crystals), and five elements' mean surface energies within 21% of measurement; compounds' are untested."}, "notes": ["The surface stress is rough: in our test on one face of a metal, it went from 0.8 to 1.9 N/m with the mesh and the thickness.", "The cut leaves half of one plane on each side, and a face that ends in a whole plane can have very different values.", "The cut breaks 24.5 Sc–P (2.66 Å) bonds per nm², for the two new faces together.", "The slab is bare and stoichiometric. A learned potential (PET-OMat) chose its cut and starting positions, from which r²SCAN relaxed it. A reconstruction may have been missed, and no other thickness was tried."], "structure": {"cell": {"a": 5.318}, "sites": [["Sc", "4a", 0, 0, 0], ["P", "4b", 0.5, 0.5, 0.5]], "relaxed_in": "r²SCAN", "starting_structure": "a measured one from the Crystallography Open Database", "slab": {"atoms": 20, "thickness_A": 15.4, "surface_cell": {"a": 3.76, "b": 6.51, "gamma": 90.0}}}, "values": {"surface_energy_J_per_m2": 2.12, "work_function_eV": 5.61, "tensile_surface_stress_averaged_over_directions_N_per_m": -0.8, "outer_atoms_move_out_from_slab_middle_A": {"P": -0.11}}, "ground_state": {"method": "r²SCAN", "program": "dft", "energy_above_hull_meV_per_atom": 0, "magnetic_order": "none"}, "notes_on_the_results": {"notes": ["Another cut of this face gives 2.12 J/m²."]}, "run_times": {"this_property": ["The learned potential PET-OMat, first guess at the structure, which DFT may not use (2 atoms): 8 s on 4 vCPUs (Intel Xeon).", "The learned potential PET-OMat, screening and relaxations of candidate slabs, 3 runs (at most 112 atoms): from 18 s (1 face) to 34 s (7 faces) on 16 vCPUs, summing to 72 s.", "r²SCAN relaxation in a fixed cell, 5 runs (cell with vacuum): from 8 s (12 atoms, 100 k-points, 4 steps) to 23 s (20 atoms, 60 k-points, 4 steps) on 16 vCPUs (AMD EPYC), summing to 91 s.", "r²SCAN single point, 5 runs: from 13 s (12 atoms, 225 k-points, cell with vacuum) to 34 s (2 atoms, 5,775 k-points) on 4 vCPUs (AMD EPYC), summing to 2.0 min.", "r²SCAN single point, 4 runs (cell with vacuum): from 14 s (16 atoms, 165 k-points) to 35 s (32 atoms, 88 k-points) on 16 vCPUs (AMD EPYC), summing to 88 s.", "Together these used 76 vCPU-minutes.", "These runs were for 5 cuts of its faces together."]}}